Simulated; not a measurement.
{"formula": "CuAl2Se4", "space_group": "I-42m", "property": "plasma frequency and Fermi velocity", "method": {"name": "r²SCAN", "program": "The DFT code and BoltzTraP2 26.3.1", "known_error": "In our tests on 28 metals, its plasma frequencies missed the measured ones by 13% in the median and were mostly too high, most of all in the magnets Fe and FeSn, at 1.7 and 2.6 times the measured."}, "notes": ["BoltzTraP2 interpolated the bands from 153 irreducible k-points. The sums over the Fermi surface are at 300 K, without spin–orbit coupling. The plasma frequency is Drude's, unscreened. All electrons are taken to have one mean free path λ, which isn't calculated. Correlations that make electrons heavier are left out."], "values": {"plasma_frequency_eV": 2.5, "rms_fermi_velocity_1e5_m_per_s": 3.08, "resistivity_times_mean_free_path_1e-16_ohm_m2": 25.3, "lowest_plasma_frequency_eV": 1.33, "highest_plasma_frequency_eV": 2.91, "resistivity_times_mean_free_path_along_best_axis_1e-16_ohm_m2": 19.6, "resistivity_times_mean_free_path_along_worst_axis_1e-16_ohm_m2": 60.5}, "structure": {"cell": {"a": 5.301, "c": 11.65}, "sites": [["Cu", "2a", 0, 0, 0], ["Al", "4d", 0, 0.5, 0.25], ["Se", "8i", 0.239, 0.239, 0.3784]], "relaxed_in": "r²SCAN", "starting_structure": "a calculated one from the Alexandria database"}, "ground_state": {"method": "r²SCAN", "program": "dft", "energy_above_hull_meV_per_atom": 40, "magnetic_order": "none"}, "notes_on_the_results": {"notes": ["The plasma frequency is 2.91 eV in the ab plane and 1.33 along c, with a root mean square of 2.50. On their own k-mesh, these sums have 0.59 states per eV and atom at the Fermi level.", "The resistivity times λ is 19.6 × 10⁻¹⁶ Ω m² in the ab plane and 60.5 along c, with a harmonic mean of 25.3."]}, "run_times": {"this_property": ["r²SCAN single point with band energies, 2 runs (7 atoms, 288 k-points): 19 s (bands at 60 k-points) and 32 s (bands at 153 k-points) on 4 vCPUs (AMD EPYC).", "r²SCAN single point with band energies (7 atoms, 288 k-points, bands at 320 k-points): 19 s on 16 vCPUs (AMD EPYC).", "BoltzTraP2, band interpolation and Boltzmann transport, 2 runs (7 atoms, 3 bands): 3 s (60 irreducible k-points) and 3 s (153 irreducible k-points) on 4 vCPUs (AMD EPYC).", "Together these used 8.9 vCPU-minutes."]}}